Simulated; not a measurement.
{"formula": "Sr2GeSi", "space_group": "P2_1/m", "property": "plasma frequency and Fermi velocity", "method": {"name": "r²SCAN", "program": "The DFT code and BoltzTraP2 26.3.1", "known_error": "In our tests on 28 metals, its plasma frequencies missed the measured ones by 13% in the median and were mostly too high, most of all in the magnets Fe and FeSn, at 1.7 and 2.6 times the measured."}, "notes": ["BoltzTraP2 interpolated the bands from 248 irreducible k-points. The sums over the Fermi surface are at 300 K, without spin–orbit coupling. The plasma frequency is Drude's, unscreened. All electrons are taken to have one mean free path λ, which isn't calculated. Correlations that make electrons heavier are left out."], "structure": {"cell": {"a": 6.172, "b": 4.115, "c": 9.201, "beta": 105.06}, "sites": [["Sr", "2e", 0.2048, 0.25, 0.4301], ["Sr", "2e", 0.7083, 0.25, 0.9322], ["Ge", "2e", 0.6476, 0.25, 0.2838], ["Si", "2e", 0.1507, 0.25, 0.7827]], "relaxed_in": "r²SCAN", "starting_structure": "a calculated one from the Alexandria database"}, "values": {"plasma_frequency_eV": 2.4, "rms_fermi_velocity_1e5_m_per_s": 4.78, "resistivity_times_mean_free_path_1e-16_ohm_m2": 43.3, "lowest_plasma_frequency_eV": 1.49, "highest_plasma_frequency_eV": 3.16, "resistivity_times_mean_free_path_along_best_axis_1e-16_ohm_m2": 26.5, "resistivity_times_mean_free_path_along_worst_axis_1e-16_ohm_m2": 90.0}, "ground_state": {"method": "r²SCAN", "program": "dft", "energy_above_hull_meV_per_atom": 6, "magnetic_order": "none"}, "notes_on_the_results": {"notes": ["The plasma frequency is 3.16 eV along b, 2.26 along [101] and 1.49 at 22° from [10−1], with a root mean square of 2.40. On their own k-mesh, these sums have 0.27 states per eV and atom at the Fermi level.", "The resistivity times λ is 26.5 × 10⁻¹⁶ Ω m² along b, 48.7 along [101] and 90.0 at 22° from [10−1], with a harmonic mean of 43.3."]}, "run_times": {"this_property": ["r²SCAN single point with band energies, 3 runs (8 atoms, 224 k-points): from 11 s (bands at 102 k-points) to 14 s (bands at 320 k-points) on 16 vCPUs (AMD EPYC), summing to 36 s.", "BoltzTraP2, band interpolation and Boltzmann transport, 2 runs (8 atoms, 5 bands): 4 s (102 irreducible k-points) and 4 s (248 irreducible k-points) on 4 vCPUs (AMD EPYC).", "Together these used 10 vCPU-minutes."]}}